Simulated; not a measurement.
{"formula": "KMnW2O8", "space_group": "C2/m", "property": "altermagnetism and spin splitting", "method": {"name": "r²SCAN+U (U = 1.7 eV on Mn and 3 eV on W)", "program": "dft", "known_error": "Its classing of a given order agreed with a second analysis for all 137 antiferromagnets in our tests, so it is as sure as the calculated order and structure."}, "notes": ["These values belong to the calculated collinear order, which may well not be the real one, and another order would have others.", "The values leave out spin–orbit coupling.", "The remaining notes are on the crystal's structure and ground state.", "In our tests on oxides, the gap in r²SCAN with a U missed measured ones by 0.5 eV on average, and was about as often too wide as too narrow.", "r²SCAN+U can choose the wrong magnetic order, or give one to a crystal that really has none."], "values": {"is_altermagnet": false, "largest_spin_moment_within_a_sphere_μB": 3.3}, "structure": {"cell": {"a": 10.054, "b": 5.638, "c": 7.039, "beta": 93.36}, "sites": [["K", "2a", 0, 0, 0], ["Mn", "2c", 0, 0, 0.5], ["W", "4i", 0.3387, 0, 0.2519], ["O", "4i", 0.1757, 0, 0.3313], ["O", "4i", 0.3295, 0, 1.0042], ["O", "8j", 0.0723, 0.2367, 0.6699]], "relaxed_in": "r²SCAN+U (U = 1.7 eV on Mn and 3 eV on W)", "starting_structure": "a calculated one from the Open Quantum Materials Database"}, "ground_state": {"method": "r²SCAN+U", "program": "dft", "energy_above_hull_meV_per_atom": 59, "magnetic_order": "antiferromagnetic"}, "notes_on_the_results": {"notes": ["In the calculated order, spins are opposed in all of the Mn–Mn pairs at 5.64 Å and in half at 5.76 Å. The real crystal's pattern can be another.", "It isn't an altermagnet, since a translation takes one spin's atoms to the other's, which makes the two spins' bands the same at every k-point. None of the orders that were searched is one."]}}